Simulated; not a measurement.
{"formula": "C18H14N8", "space_group": "P-1", "property": "relaxed structure and formation energy", "method": {"name": "r²SCAN+rVV10", "program": "dft", "known_error": "On molecular and organic crystals with hydrogen in our tests, none with a Hubbard U, it put 14 formation energies 0.1 eV per atom below their measured enthalpies, and made volumes 5% too small, on average. Its competing phases and elements may have used any of our builds. Put on one zero, their energies agreed within 0.13 meV per atom in nine of ten, but about one magnetic run in fifty ended in another state."}, "notes": ["The hull is built from a list of measured and predicted phases of these elements, in the same method. Most of those were relaxed by a learned potential and then loosely by DFT, which in a few left the potential's cell as it was.", "The formation energy leaves out zero-point energy, which matters with so much hydrogen.", "The cohesive energy is relative to free atoms, and not to free molecules.", "An organic compound can lie far above the hull and still keep, since its bonds change only over high barriers.", "The groups are judged by their atoms' distances, and leave out bonds to metals.", "A label such as C1 counts that element's sites, in the structure's order.", "The formation energy is relative to graphite, H₂ molecules and N₂ molecules.", "Our list of phases has no other structure of this formula, so none was compared.", "In a crystal of molecules, the gap in r²SCAN+rVV10 was typically 35 to 45% narrower than by G₀W₀ in our tests."], "values": {"formation_energy_eV_per_atom": 0.109, "energy_above_hull_meV_per_atom": 291, "cohesive_energy_eV_per_atom": 5.14, "band_gap_eV": 3.39, "gap_is_direct": true, "least_direct_gap_eV": 3.39, "density_g_per_cm3": 1.47, "volume_Å3_per_atom": 9.67, "magnetic_order": "none", "covalent_groups_of_non_metals_per_formula_unit": {"C18H14N8": 1}, "dimensions_of_bonding": 0, "is_polar": false, "nearest_neighbours_Å": {"C–H": 1.08, "C–N": 1.33, "N–N": 1.36, "C–C": 1.37}, "neighbours": {"C1, C3, C5 and C7": "1 H at 1.08 Å, 1 N at 1.33 to 1.37 Å and 1 C at 1.37 to 1.41 Å (N–C–C 106 to 112°)", "C2, C4 and C8": "1 H at 1.08 Å and 2 C at 1.37 to 1.41 Å (C–C–C 105 to 121°)", "C6 and C9": "2 C at 1.38 to 1.40 Å and 1 N at 1.41 to 1.42 Å", "H1, H2, H3, H4, H5, H6 and H7": "1 C at 1.08 Å", "N1 and N4": "1 C at 1.33 Å and 1 N at 1.36 Å (C–N–N 104 to 105°)", "N2 and N3": "1 N at 1.36 Å and 2 C at 1.36 to 1.42 Å"}, "lowest_mixture_of_other_formulas": [{"formula": "C", "share_of_atoms": 0.388}, {"formula": "C3H6N6", "space_group": "P2_1/c", "share_of_atoms": 0.312, "formation_energy_eV_per_atom": -0.23}, {"formula": "NH3", "space_group": "P2_13", "share_of_atoms": 0.3, "formation_energy_eV_per_atom": -0.365, "structure_is_from": "the Materials Project"}], "energy_above_that_mixture_meV_per_atom": 291}, "measured": ["Measured at 294 K: a = 6.384 Å, b = 7.007 Å, c = 9.941 Å, α = 76.00°, β = 76.00° and γ = 80.00° (Jouaiti et al., Chemical Communications, 2000; COD 7111097). The relaxed volume is 6.9% smaller. In the measured cell, the relaxed fractional coordinates put every atom but H within 0.09 Å of its measured place, and every H within 0.25 Å. A measured place of H is often rough, above all where it was found with X-rays, which hardly see H and put it too near the atom that it is bonded to.", "Measured: volume 10.39 Å³/atom (294 K, diffraction)."], "structure": {"cell": {"a": 6.291, "b": 6.72, "c": 9.668, "alpha": 78.58, "beta": 76.79, "gamma": 80.24}, "sites": [["C", "2i", 0.0088, 0.0233, 0.1939], ["C", "2i", 0.1557, 0.433, 0.832], ["C", "2i", 0.1902, 0.5654, 0.7031], ["C", "2i", 0.2221, 0.932, 0.1592], ["C", "2i", 0.257, 0.7933, 0.2841], ["C", "2i", 0.286, 0.0272, 0.5839], ["C", "2i", 0.301, 0.4752, 0.9102], ["C", "2i", 0.3639, 0.1828, 0.4757], ["C", "2i", 0.4251, 0.8428, 0.6062], ["H", "2i", 0.0909, 0.866, 0.8697], ["H", "2i", 0.0389, 0.3241, 0.865], ["H", "2i", 0.1148, 0.5965, 0.6099], ["H", "2i", 0.261, 0.3275, 0.457], ["H", "2i", 0.3343, 0.9589, 0.057], ["H", "2i", 0.327, 0.4055, 1.0169], ["H", "2i", 0.4047, 0.6932, 0.3027], ["N", "2i", 0.0789, 0.7963, 0.3885], ["N", "2i", 0.0728, 0.0607, 0.6674], ["N", "2i", 0.3499, 0.6749, 0.7089], ["N", "2i", 0.4192, 0.6229, 0.8358]], "relaxed_in": "r²SCAN+rVV10", "before_relaxation": {"source": "a measured one from the Crystallography Open Database", "space_group": "P-1", "cell": {"a": 6.384, "b": 7.007, "c": 9.941, "alpha": 76, "beta": 76, "gamma": 80}, "sites": [["C", "2i", 0.0044, 0.0266, 0.1953], ["C", "2i", 0.1653, 0.4332, 0.8292], ["C", "2i", 0.1951, 0.5667, 0.7039], ["C", "2i", 0.2128, 0.9387, 0.1626], ["C", "2i", 0.2466, 0.8029, 0.2848], ["C", "2i", 0.2897, 0.0246, 0.584], ["C", "2i", 0.3051, 0.4721, 0.9049], ["C", "2i", 0.369, 0.179, 0.4776], ["C", "2i", 0.4235, 0.8438, 0.605], ["H", "2i", 0.0694, 0.8735, 0.8658], ["H", "2i", 0.0695, 0.3345, 0.8586], ["H", "2i", 0.1227, 0.5803, 0.6284], ["H", "2i", 0.2796, 0.3019, 0.4613], ["H", "2i", 0.3134, 0.9647, 0.0751], ["H", "2i", 0.3183, 0.4013, 0.9972], ["H", "2i", 0.3794, 0.7202, 0.2929], ["N", "2i", 0.0716, 0.802, 0.3889], ["N", "2i", 0.0774, 0.0562, 0.6679], ["N", "2i", 0.3481, 0.6764, 0.708], ["N", "2i", 0.4182, 0.6205, 0.8328]]}}, "notes_on_the_results": {"notes": ["DFT reaches this structure both by itself and after a learned potential has taken the relaxation's first steps. No distortion of lower symmetry was looked for, except any that an order of spins or orbitals brings, so the crystal may be unstable against one.", "Its volume ends 7% smaller than in the measured structure from which it began. The calculation leaves out thermal and zero-point expansion.", "The strongest bonds, judged by their lengths, form separate C₁₈H₁₄N₈ groups, and the shortest contact between those is H–H at 2.23 Å. Between atoms other than H it is C–N at 3.24 Å.", "No moments survive from a start with parallel spins.", "The band gap is direct, at the zone-boundary point k = (0, 0.5, 0). Here k is in the reciprocal axes of the conventional cell."]}, "run_times": {"relaxation_and_ground_state": ["The learned potential PET-MAD, first guess at the structure, which DFT may not use (40 atoms): 19 s on 4 vCPUs (Intel Xeon).", "r²SCAN+rVV10 single point, 2 runs (40 atoms, 24 k-points, spin-polarised): 9 to 12 s each on 16 vCPUs (AMD EPYC).", "r²SCAN+rVV10 relaxation, 5 runs (40 atoms): from 8 s (32 k-points, 2 steps) to 26 s (24 k-points, 17 steps) on 16 vCPUs (AMD EPYC), summing to 70 s.", "r²SCAN+rVV10 single point with band energies, 2 runs (40 atoms, 32 k-points): 8 s (bands at 30 k-points) and 12 s (bands at 77 k-points) on 16 vCPUs (AMD EPYC).", "Together these used 31 vCPU-minutes."]}}